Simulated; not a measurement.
{"formula": "CrMn5Co2", "space_group": "I4/mmm", "property": "orbital make-up of the electronic states", "method": {"name": "r²SCAN, with Löwdin's projections of the states", "program": "our DFT code", "known_error": "In our tests on 61 crystals, our DFT code and VASP agreed within 0.05 eV on a centre and 1 point on a share nine times in ten, but another choice of orbitals often changes a share by 10 to 60% of itself, and typically moves a centre by 0.1 eV, or by 0.3 for an early metal's d and 0.7 for a metal's p."}, "notes": ["Our DFT code projects the states on free atoms' orbitals, made orthogonal by Löwdin's method, and our own script averages over energy, so counts and shares are approximate.", "A shell's centre is the mean energy of the middle 80% of its filled states, over all its element's atoms, and its marks are the means around their 10% and 90% points. Its count includes its share of the bonds, so a formally empty shell has one too.", "Energies are from the Fermi level, and states are counted down to −12 eV, or −17 for Cr 3d. A shell may have gaps between its marks, so its centre is a mean and needn't be a level. Weight in a distant band can pull a mark far out, and the centre too.", "Densities of states are of both spins, and are converged to about 5%, except beside narrow peaks and in dips. Those at the Fermi level are averaged over about 0.1 eV, so beside a steep edge they take in its tail.", "The rest of the states lies in shells that aren't named, such as most elements' outer s, or in no orbital, as between the atoms. Most metals' empty p shells aren't projected on, so their neighbours' counts and shares take in part of that weight.", "The remaining notes are on the crystal's structure and ground state.", "r²SCAN puts the magnetic metals Cr, Fe and Co too low in energy beside many of their compounds, so one that has been made can seem unstable, most of all where that element is among its competing phases.", "r²SCAN can give a metal moments that are too large, or that the real one lacks, and can choose the wrong order.", "r²SCAN's large moments on Mn made several metals' volumes over 5% too large in our tests."], "structure": {"cell": {"a": 5.705, "c": 6.292}, "sites": [["Cr", "2a", 0, 0, 0], ["Mn", "2b", 0, 0, 0.5], ["Mn", "8f", 0.25, 0.25, 0.25], ["Co", "4c", 0, 0.5, 0]], "relaxed_in": "r²SCAN", "starting_structure": "a calculated one from the Alexandria database"}, "values": {"filled_shells": {"Cr 3d": {"electrons_per_atom": 5.0, "centre_eV": -2.94, "lower_mark_eV": -4.5, "upper_mark_eV": -1.4}, "Mn 3d": {"electrons_per_atom": 5.7, "centre_eV": -3.18, "lower_mark_eV": -4.7, "upper_mark_eV": -1.4}, "Co 3d": {"electrons_per_atom": 7.9, "centre_eV": -2.23, "lower_mark_eV": -4.2, "upper_mark_eV": -1.1}}, "states_at_the_fermi_level_per_eV_per_atom": 0.38, "mean_states_per_eV_per_atom_in_ranges_from_the_fermi_level": {"−1.5 to 0 eV": 0.84, "−0.3 to 0 eV": 0.29, "0 to 0.3 eV": 0.46, "0 to 1.5 eV": 0.99}, "shares_at_the_fermi_level_percent": {"Mn 3d": 57, "Co 3d": 7, "Cr 3d": 6, "the rest": 30}, "states_at_the_fermi_level_per_eV_per_atom_of_its_element": {"Cr 3d": 0.18, "Mn 3d": 0.34, "Co 3d": 0.11}}, "ground_state": {"method": "r²SCAN", "program": "our DFT code", "energy_above_hull_meV_per_atom": 39, "magnetic_order": "ferrimagnetic"}, "notes_on_the_results": {"notes": ["Within 1.5 eV of the Fermi level the density of states, per eV and atom and averaged over about 0.1 eV, is highest (2.03) at the lower end of that range. Within 1.5 eV of the Fermi level it is lowest (0.20) at −0.35 eV."]}, "run_times": {"this_property": ["Our DFT code, r²SCAN single point with density of states (8 atoms, 9×9×9 k-mesh, 16×16×16 k-mesh for the density of states, spin-polarised): 40 s on 16 vCPUs (AMD EPYC)."]}}